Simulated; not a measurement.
{"formula": "Hf2Ta2Ru", "space_group": "I4/mmm", "property": "electric field gradients and quadrupole couplings", "method": {"name": "r²SCAN", "program": "dft", "known_error": "In our tests on 74 crystals, 83 quadrupole couplings of various elements lay typically 10% from the measured ones, and within 25% four times in five, though small ones can be far off."}, "notes": ["The gradients are for atoms at rest. Vzz is the tensor's principal value of largest size. A coupling is the size of eQVzz/h, for the isotope's tabulated quadrupole moment Q (Stone, IAEA, INDC(NDS)-0833, 2021).", "Spin–orbit coupling is left out, which can move the gradients at and beside Hf and Ta. In our tests it moved some heavy elements' by next to nothing, and Bi's in Bi₂Se₃ by over half."], "caution": "Some of these results are doubtful; see the notes after them.", "structure": {"cell": {"a": 3.295, "c": 16.828}, "sites": [["Hf", "4e", 0, 0, 0.4054], ["Ta", "4e", 0, 0, 0.2054], ["Ru", "2a", 0, 0, 0]], "relaxed_in": "r²SCAN", "starting_structure": "a calculated one from the Alexandria database"}, "values": {"sites": {"Hf": {"Vzz_1e21_V_per_m2": -4.15, "asymmetry": 0.0, "Vzz_axis": "along c", "isotope": "177Hf", "quadrupole_coupling_size_MHz": 339, "highest_NQR_line_MHz": 72.6}, "Ta": {"Vzz_1e21_V_per_m2": 17.3, "asymmetry": 0.0, "isotope": "181Ta", "quadrupole_coupling_size_MHz": 1324, "highest_NQR_line_MHz": 284}, "Ru": {"Vzz_1e21_V_per_m2": -4.87, "asymmetry": 0.0, "isotope": "101Ru", "quadrupole_coupling_size_MHz": 54.2, "highest_NQR_line_MHz": 16.2}}}, "ground_state": {"method": "r²SCAN", "program": "dft", "energy_above_hull_meV_per_atom": 71, "magnetic_order": "none"}, "notes_on_the_results": {"notes": ["At Ta and Ru, a coarser mesh of k-points may change the gradient by up to a quarter, or by 0.04 × 10²¹ V/m² where it is small."]}, "run_times": {"this_property": ["r²SCAN single point with electric field gradients (5 atoms, 5,400 k-points): 12 s on 16 vCPUs (AMD EPYC).", "r²SCAN single point with electric field gradients (5 atoms, 2,048 k-points): 19 s on 4 vCPUs (AMD EPYC).", "Together these used 4.5 vCPU-minutes."]}}